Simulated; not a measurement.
{"formula": "Ba3IrO6", "space_group": "P4/mnc", "property": "relaxed structure and formation energy", "method": {"name": "r²SCAN", "program": "dft", "known_error": "On oxides and halides in our tests, it missed measured formation enthalpies by 0.07 eV per atom and volumes by 1% on average. Its competing phases and elements may have used any of our builds. Put on one zero, their energies agreed within 0.13 meV per atom in nine of ten, but about one magnetic run in fifty ended in another state."}, "notes": ["The values with spin–orbit coupling rest on a further run, with no atom moved and the spins started along c. All the others leave it out.", "The hull is built from a list of measured and predicted phases of these elements, in the same method. Most of those were relaxed by a learned potential and then loosely by DFT, which in a few left the potential's cell as it was.", "In our tests the cohesive energies of 22 transition metals missed by 0.4 eV per atom on average, and a compound carries its elements' errors in proportion.", "A label such as Ba1 counts that element's sites, in the structure's order.", "The formation energy is relative to bcc Ba, fcc Ir and O₂ molecules.", "Its gap is called direct or indirect in the zone of the magnetic cell, which is twice as large as the crystal's primitive cell and folds its bands.", "The magnetic orders were compared without spin–orbit coupling, which is strong on Ir, and can change which is lowest.", "r²SCAN can choose the wrong magnetic order, or give one to a crystal that really has none."], "caution": "Some of these results are doubtful; see the notes after them.", "structure": {"cell": {"a": 6.134, "c": 8.931}, "sites": [["Ba", "2a", 0, 0, 0], ["Ba", "4d", 0, 0.5, 0.25], ["Ir", "2b", 0, 0, 0.5], ["O", "4e", 0, 0, 0.2821], ["O", "8h", 0.2229, 0.3521, 0]], "relaxed_in": "r²SCAN", "before_relaxation": {"source": "a calculated one from the Alexandria database", "space_group": "P4/mnc", "cell": {"a": 6.213, "c": 9.056}, "sites": [["Ba", "2a", 0, 0, 0], ["Ba", "4d", 0, 0.5, 0.25], ["Ir", "2b", 0, 0, 0.5], ["O", "4e", 0, 0, 0.2817], ["O", "8h", 0.2216, 0.3536, 0]]}}, "values": {"formation_energy_eV_per_atom": -2.209, "energy_above_hull_meV_per_atom": 17, "cohesive_energy_eV_per_atom": 5.24, "band_gap_eV": 0.74, "gap_is_direct": false, "least_direct_gap_eV": 0.79, "density_g_per_cm3": 6.92, "volume_Å3_per_atom": 16.8, "magnetic_order": "antiferromagnetic", "kind_of_order_is_decided_in_this_method": true, "net_moment_μB_per_formula_unit": 0.0, "formation_energy_with_spin_orbit_eV_per_atom": -2.217, "band_gap_with_spin_orbit_eV": 0.66, "dimensions_of_bonding": 3, "is_polar": false, "nearest_neighbours_Å": {"Ir–O": 1.93, "Ba–O": 2.52}, "neighbours": {"Ba1": "6 O (2 at 2.52 and 4 at 2.56 Å) [BaO₆ octahedron]", "Ba2": "8 O (4 at 2.77 and 4 at 3.08 Å) [4 more O at 3.54 Å]", "Ir": "6 O (4 at 1.93 and 2 at 1.95 Å) [IrO₆ octahedron]", "O1": "1 Ir at 1.95 Å and 5 Ba (1 at 2.52 and 4 at 3.08 Å)", "O2": "1 Ir at 1.93 Å and 3 Ba (1 at 2.56 and 2 at 2.77 Å)"}, "shortest_distances_of_other_pairs_Å": {"Ba–Ba": 3.79, "Ba–Ir": 3.79}, "lowest_mixture_of_other_formulas": [{"formula": "Ba11Ir4O24", "space_group": "I4_1/a", "share_of_atoms": 0.78, "formation_energy_eV_per_atom": -2.172, "structure_is_by_analogy": true}, {"formula": "Ba4IrO6", "space_group": "R-3c", "share_of_atoms": 0.22, "formation_energy_eV_per_atom": -2.383, "structure_is_from": "the Materials Project"}], "energy_above_that_mixture_meV_per_atom": 9}, "notes_on_the_results": {"notes": ["A learned potential took the relaxation's first steps, and DFT finished it. Its relaxation looked for no distortion of lower symmetry, except any that an order of spins or orbitals brings. A separate calculation of its harmonic phonons, in the same method, gave an imaginary mode. That may mean that the crystal would distort at 0 K, but in a metal or a magnet it can also be only an error of that calculation. These values are for the structure as given.", "Through its 6 O, Ba1 shares edges with 8 Ba, and corners with 6 Ir. Through its 8 O, Ba2 shares edges with 10 Ba and 4 Ir, and corners with 4 Ba. Through its 6 O, Ir shares edges with 8 Ba, and corners with 6 Ba.", "The crystal lies 17 meV per atom above another structure of this formula, one from OQMD in space group C2/m. That structure has a formation energy of −2.226 eV per atom and 16.8 Å³ per atom, and is listed with 10 atoms in its primitive cell. On its own mesh of k-points, that structure's gap is 0.8 eV in r²SCAN (a full calculation may find another magnetic order, and a gap that differs by about 1 eV).", "Without a U, the gap in r²SCAN of a compound with moments on an open d shell can be several times too narrow."]}, "run_times": {"relaxation_and_ground_state": ["The learned potential PET-MAD, first guess at the structure, which DFT may not use (20 atoms): 14 s on 4 vCPUs (AMD EPYC).", "r²SCAN single point, 4 runs (20 atoms): from 11 s (64 k-points, light settings) to 21 s (64 k-points, spin-polarised, light settings) on 4 vCPUs, summing to 65 s.", "r²SCAN single point, 6 runs (spin-polarised): from 8 s (20 atoms, 108 k-points) to 24 s (40 atoms, 32 k-points, light settings) on 16 vCPUs (AMD EPYC), summing to 94 s.", "r²SCAN relaxation (20 atoms, 64 k-points, spin-polarised, 4 steps): 13 s on 16 vCPUs (AMD EPYC).", "r²SCAN single point with band energies, 4 runs (40 atoms, spin-polarised): from 24 s (3×3×3 k-mesh, bands at 13 k-points) to 66 s (54 k-points, bands at 69 k-points) on 16 vCPUs (AMD EPYC), summing to 2.7 min.", "r²SCAN+SOC single point with band energies (40 atoms, 3×3×3 k-mesh, bands at 13 k-points): 9.2 min on 16 vCPUs (AMD EPYC).", "Together these used 3.7 vCPU-hours."]}}